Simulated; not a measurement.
{"material": "AlN with Mg on 8.33% of the cation sites and Zr on 8.33% of the cation sites, as a (0001) film at -2% biaxial strain", "wanted": "its permittivity, stiffness and piezoelectric constants", "series": ["AlN with 4 Mg on cation sites and 4 X on cation sites, in a cell of 48 formula units, as a film at -2% strain: the element X changes", "AlN with 4 Mg on cation sites and 4 Zr on cation sites, in a cell of 48 formula units, as a film: the strain changes", "AlN with 4 X on cation sites and 4 Zr on cation sites, in a cell of 48 formula units, as a film at -2% strain: the element X changes", "AlN with n Mg on cation sites and n Zr on cation sites, in a cell of 48 formula units, as a film at -2% strain: the number n changes"], "method": "Plane-wave PAW DFT in our DFT code, at 0 K, in a neutral periodic cell of 48 formula units, Al40Mg4Zr4N48, with a smooth cutoff centred at 570 eV (510 in HSE06). Structures were searched with the learned potential PET-MAD, and relaxed on the forces of r²SCAN+rVV10. The cations are in one fixed quasi-random arrangement. The film is a bulk cell with no surfaces, whose plane is held at this strain from the same composition's stress-free wurtzite phase (positive is tensile). Its height is free. Values in r²SCAN, PBEsol and LDA are each relaxed again in that functional, on its own lattice. Gaps are between the last filled and the first empty level on four k-points that include Γ, after a search for lower electronic states, and HSE06's are on the r²SCAN+rVV10 structures. Optical permittivities and Born charges are by perturbation theory, on k-points that our DFT code refines. The ions' harmonic response, the stiffness and the Berry phases are by finite differences on the k-point (¼, ¼, ¼).", "definitions": "Permittivities are relative and at fixed strain, stiffnesses are at fixed field, and piezoelectric constants are the proper ones. All are those of one domain, with no part from moving walls, hopping defects or a change of phase. Axis 3 is c, from a cation to the anion that it bonds along c, and the tensors are averaged about it. d33f = e33/C33 and e31f = e31 − e33·C13/C33 are a clamped film's, kt² = e33²/(e33² + ε₀·ε33·C33), and the sound speed is the longitudinal one at open circuit. Stiffnesses are the slopes of the stress in the strained state, and C13 is that of σ3. The effective polar frequency is that at which one vibration with all the Born charges' strength would give the ions' part of the permittivity. The shifts are means along axis 3, for a field or a strain along it, and linearity is tested only there. Coordinations are Hoppe's effective ones.", "known_errors": ["Mean errors of r²SCAN+rVV10 against measurements at room temperature, with marks that were set beforehand: undoped wurtzites' stiffness, 5% on 15 values (mark 10%); undoped wurtzites' piezoelectric constants, 17% on 6 values (mark 20%); undoped wurtzites' static permittivity, 8% on 5 values (mark 15%); AlScN's stiffness, 5% on 14 values (mark 10%) and 8% on 6 changes with doping (mark 50%); AlScN's piezoelectric constants e, 10% on 11 values (mark 20%) and 22% on 2 changes with doping (mark 50%); AlScN's piezoelectric constants d, 13% on 7 values (mark 30%); d33 in wurtzite alloys other than AlScN, 57% on 4 values (mark 30%), which misses; their gain in d33, 37% on 6 changes with doping (mark 50%); AlN alloys' coupling, 36% on 7 values (mark 30%) and 65% on 2 changes with doping (mark 50%), which misses; AlN alloys' sound speed, 6% on 5 values (mark 7%) and 20% on 3 changes with doping (mark 50%); AlN alloys' static permittivity, 19% on 8 values (mark 20%); wurtzites' optical permittivity, 12% on 11 values (mark 10%) and 37% on 5 changes with doping (mark 50%), which misses.", "For AlN and its alloys alone, the sizes were off by these amounts: static permittivity −35 to +15% (9 values); constants e −13 to +24% (14 values); constants d −22 to +28% (9 values); coupling −4 to +94% (7 values); stiffness −16 to +14% (19 values); optical permittivity −6 to −3% (3 values).", "Most alloys' measured values are films' or resonators', and laboratories differ by up to about half, so that error may not all be the method's. Strained films, GaN's piezoelectric constants and hosts other than AlN, GaN and ZnO weren't checked against measurements.", "Against denser k-meshes, in three alloys, the semilocal permittivities, stiffnesses and e33 moved by 0.2% at most, and the shears' e by under 2%.", "In 8 polar cells VASP, along our DFT code's patterns of shifts, differed on average by 12.6% in the ions' part of ε33, 1.2% in e33 and 0.3% in C33.", "In 12 nitride alloys, the standard deviation between two or three quasi-random arrangements was 0 to 8% in e33, 1 to 12% in d33f and 0 to 5% in ε33."], "phases": {"wurtzite": {"static_permittivity_33": {"r²SCAN+rVV10": 10.54, "r²SCAN": 10.58, "PBEsol": 11.29, "LDA": 11.02}, "static_permittivity_11": {"r²SCAN+rVV10": 8.38, "r²SCAN": 8.39, "PBEsol": 8.93, "LDA": 8.76}, "optical_permittivity_33": {"r²SCAN+rVV10": 4.81, "r²SCAN": 4.79, "PBEsol": 5.27, "LDA": 5.18}, "optical_permittivity_11": {"r²SCAN+rVV10": 4.55, "r²SCAN": 4.53, "PBEsol": 4.96, "LDA": 4.89}, "e33_C_per_m2": {"r²SCAN+rVV10": 1.48, "r²SCAN": 1.43, "PBEsol": 1.56, "LDA": 1.63}, "e31_C_per_m2": {"r²SCAN+rVV10": -0.77, "r²SCAN": -0.75, "PBEsol": -0.8, "LDA": -0.83}, "e15_C_per_m2": {"r²SCAN+rVV10": -0.49, "r²SCAN": -0.47, "PBEsol": -0.5, "LDA": -0.53}, "d33f_pm_per_V": {"r²SCAN+rVV10": 4.14, "r²SCAN": 4.02, "PBEsol": 4.71, "LDA": 4.73}, "e31f_C_per_m2": {"r²SCAN+rVV10": -1.27, "r²SCAN": -1.23, "PBEsol": -1.35, "LDA": -1.42}, "thickness_coupling_kt2_percent": {"r²SCAN+rVV10": 6.2, "r²SCAN": 5.8, "PBEsol": 6.8, "LDA": 7.3}, "C33_GPa": {"r²SCAN+rVV10": 358, "r²SCAN": 357, "PBEsol": 330, "LDA": 345}, "C11_GPa": {"r²SCAN+rVV10": 383, "r²SCAN": 382, "PBEsol": 355, "LDA": 371}, "C12_GPa": {"r²SCAN+rVV10": 167, "r²SCAN": 164, "PBEsol": 160, "LDA": 169}, "C13_GPa": {"r²SCAN+rVV10": 120, "r²SCAN": 118, "PBEsol": 119, "LDA": 126}, "C44_GPa": {"r²SCAN+rVV10": 96, "r²SCAN": 97, "PBEsol": 87, "LDA": 90}, "sound_speed_along_c_km_per_s": {"r²SCAN+rVV10": 10.3, "r²SCAN": 10.28, "PBEsol": 9.96, "LDA": 10.09}, "gap_eV": {"r²SCAN+rVV10": 3.0, "r²SCAN": 3.02, "PBEsol": 2.6, "LDA": 2.59, "HSE06": 3.79}, "lattice_constants_A": {"r²SCAN+rVV10": [3.111, 5.077], "r²SCAN": [3.114, 5.084], "PBEsol": [3.119, 5.085], "LDA": [3.095, 5.044]}, "what_explains_them_in_r²SCAN+rVV10": {"c_over_a": 1.632, "mean_u": 0.3795, "least_and_most_buckling_of_a_column_A": [0.39, 0.68], "volume_per_cation_site_A3": 21.27, "density_g_per_cm3": 3.6, "by_element": {"Al": {"coordination": 4.0, "bond_A": 1.879, "bader_charge_e": 2.5, "born_charge_11_33_e": [2.56, 2.7], "shift_against_N_pm_per_MV_per_cm": 0.22, "shift_against_N_pm_per_percent_of_strain": 0.79}, "Mg": {"coordination": 4.0, "bond_A": 2.031, "bader_charge_e": 1.69, "born_charge_11_33_e": [1.84, 2.05], "shift_against_N_pm_per_MV_per_cm": 0.25, "shift_against_N_pm_per_percent_of_strain": 1.25}, "Zr": {"coordination": 4.0, "bond_A": 2.04, "bader_charge_e": 2.28, "born_charge_11_33_e": [3.86, 4.14], "shift_against_N_pm_per_MV_per_cm": 0.4, "shift_against_N_pm_per_percent_of_strain": 2.17}, "N": {"coordination": 3.9, "bond_A": 1.897, "bader_charge_e": -2.41, "born_charge_11_33_e": [-2.61, -2.77]}}, "mean_stress_in_the_plane_GPa": -8.8, "effective_polar_frequency_11_33_per_cm": [660, 573], "ions'_part_of_the_permittivity_33": {"linear": 5.73, "between fields of ±1 MV/cm": 5.72}, "with_the_ions_clamped": {"e33_C_per_m2": -0.56, "C33_GPa": 466}, "ions'_part_of_e33_C_per_m2": {"linear": 2.05, "between strains of ±0.5%": 2.05}}}}, "changes": {"from": "AlN with Mg on 8.33% of the cation sites and Zr on 8.33% of the cation sites, as a (0001) film at 0% biaxial strain", "the wurtzite phase's static permittivity along c": {"r²SCAN+rVV10": -0.6, "r²SCAN": -0.59, "PBEsol": -0.69, "LDA": -0.66, "methods_agree_on_the_sign": "yes"}, "the wurtzite phase's e33, in C/m²": {"r²SCAN+rVV10": -0.44, "r²SCAN": -0.43, "PBEsol": -0.45, "LDA": -0.47, "methods_agree_on_the_sign": "yes"}, "the wurtzite phase's d33 with its plane clamped, in pm/V": {"r²SCAN+rVV10": -2.17, "r²SCAN": -2.09, "PBEsol": -2.56, "LDA": -2.55, "methods_agree_on_the_sign": "yes"}, "the wurtzite phase's thickness coupling kt², in %": {"r²SCAN+rVV10": -4.7, "r²SCAN": -4.5, "PBEsol": -5.3, "LDA": -5.6, "methods_agree_on_the_sign": "yes"}, "the wurtzite phase's C33, in GPa": {"r²SCAN+rVV10": 54, "r²SCAN": 53, "PBEsol": 53, "LDA": 57, "methods_agree_on_the_sign": "yes"}}, "r²SCAN+rVV10_structure_of_the_wurtzite_phase": {"cell_A": [[9.332, 0.0, 0.0], [0.0, 10.776, 0.0], [0.0, 0.0, 10.153]], "fractional_positions": {"Al": "0.9992 0.9999 0.9971; 0.1657 0.2466 0.9975; 0.0018 0.1612 0.2502; 0.1646 0.4075 0.2486; 0.9989 0.9985 0.5008; 0.1630 0.2446 0.5011; 0.9997 0.1652 0.7494; 0.1639 0.4119 0.7529; 0.0051 0.5025 0.9939; 0.1597 0.7558 0.9948; 0.0017 0.6730 0.2539; 0.1628 0.9260 0.2510; 0.9966 0.5008 0.5093; 0.1611 0.7585 0.5045; 0.0005 0.6684 0.7493; 0.1650 0.9195 0.7497; 0.3327 0.0003 0.9959; 0.5015 0.2480 0.9988; 0.3318 0.1680 0.2487; 0.5017 0.4026 0.2476; 0.5033 0.2426 0.5007; 0.3342 0.1634 0.7493; 0.3324 0.4920 0.0007; 0.4998 0.7556 0.9893; 0.5006 0.9301 0.2538; 0.5025 0.7586 0.5112; 0.4985 0.9197 0.7502; 0.8322 0.2460 0.9917; 0.6664 0.1590 0.2522; 0.6691 0.9977 0.5010; 0.8334 0.2449 0.5068; 0.6649 0.1650 0.7488; 0.8347 0.4161 0.7540; 0.6635 0.4994 0.9904; 0.8381 0.7533 0.9918; 0.8370 0.9235 0.2520; 0.6720 0.4980 0.5145; 0.8370 0.7524 0.5088; 0.6691 0.6693 0.7505; 0.8353 0.9180 0.7503", "Mg": "0.3325 0.0028 0.4996; 0.5016 0.4096 0.7548; 0.3305 0.6699 0.7591; 0.6671 0.0003 0.9971", "Zr": "0.3270 0.6707 0.2290; 0.3333 0.4952 0.4980; 0.8383 0.4123 0.2474; 0.6682 0.6758 0.2520", "N": "0.9991 0.0025 0.1858; 0.1618 0.2470 0.1859; 0.9968 0.1648 0.4377; 0.1469 0.4102 0.4338; 0.9988 0.0025 0.6870; 0.1648 0.2480 0.6887; 0.0001 0.1661 0.9367; 0.1658 0.4133 0.9407; 0.0154 0.5100 0.1838; 0.1494 0.7640 0.1831; 0.9985 0.6639 0.4402; 0.1543 0.9148 0.4326; 0.0005 0.4995 0.6944; 0.1552 0.7569 0.6873; 0.0011 0.6656 0.9364; 0.1650 0.9190 0.9390; 0.3311 0.0027 0.1891; 0.5036 0.2417 0.1883; 0.3318 0.1831 0.4316; 0.5208 0.4103 0.4347; 0.3305 0.9992 0.6991; 0.4994 0.2365 0.6824; 0.3328 0.1682 0.9401; 0.4982 0.4155 0.9543; 0.3336 0.4815 0.1969; 0.5018 0.7700 0.1779; 0.3337 0.6802 0.4384; 0.5113 0.9128 0.4358; 0.3221 0.4944 0.6911; 0.5094 0.7545 0.6925; 0.3293 0.6634 0.9732; 0.4892 0.9142 0.9338; 0.6702 0.9983 0.1993; 0.8339 0.2366 0.1829; 0.6713 0.1647 0.4392; 0.8343 0.4147 0.4506; 0.6697 0.9992 0.6890; 0.8343 0.2506 0.6919; 0.6660 0.1776 0.9321; 0.8366 0.4178 0.9470; 0.6564 0.4975 0.1819; 0.8461 0.7576 0.1833; 0.6684 0.6646 0.4541; 0.8350 0.9136 0.4400; 0.6774 0.5044 0.6958; 0.8354 0.7508 0.6923; 0.6681 0.6679 0.9434; 0.8449 0.9127 0.9334"}}, "run_times": ["one phase's search with PET-MAD, and its r²SCAN+rVV10 relaxations in our DFT code (96 atoms): 162 s on 4 vCPUs (AMD EPYC).", "one phase's search with PET-MAD, and its r²SCAN+rVV10 relaxations in our DFT code (96 atoms): 140 s on 8 vCPUs (AMD EPYC).", "one phase's r²SCAN+rVV10 relaxations in our DFT code as a clamped film, with starts and steps from PET-MAD (96 atoms): 135 s on 8 vCPUs (Intel Xeon).", "r²SCAN+rVV10 relaxations and responses to fields and strains, for 1 phase, in our DFT code (96 atoms): 951 s on 16 vCPUs (Intel Xeon).", "the phases relaxed again in r²SCAN, in our DFT code, with steps from PET-MAD (96 atoms): 79 s on 8 vCPUs (Intel Xeon).", "r²SCAN relaxations and responses to fields and strains, for 1 phase, in our DFT code (96 atoms): 524 s on 16 vCPUs (Intel Xeon).", "the phases relaxed again in PBEsol, in our DFT code, with steps from PET-MAD (96 atoms): 46 s on 8 vCPUs (AMD EPYC).", "PBEsol relaxations and responses to fields and strains, for 1 phase, in our DFT code (96 atoms): 508 s on 16 vCPUs (AMD EPYC).", "the phases relaxed again in LDA, in our DFT code, with steps from PET-MAD (96 atoms): 74 s on 8 vCPUs (Intel Xeon).", "LDA relaxations and responses to fields and strains, for 1 phase, in our DFT code (96 atoms): 550 s on 16 vCPUs (Intel Xeon).", "HSE06 single points in our DFT code, with a search for lower electronic states (96 atoms): 99 s on 16 vCPUs (AMD EPYC)."]}